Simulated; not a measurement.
{"defect": "interstitial O", "place": "0.1 Å into the GaN from interface 1, the Ga face, (0001), of GaN under SiO₂", "stack": "SiO₂ on the polar faces of GaN", "series": ["interstitial O in a stack of SiO₂ on the polar faces of GaN, by its depth at interface 1, the Ga face, (0001), of GaN under SiO₂"], "model": "The clean cell has 266 atoms and is 11.5 × 11.5 Å in the plane. It repeats 12 Å of GaN and 13 Å of amorphous SiO₂, with no vacuum. In the plane the GaN has r²SCAN's lattice constant (a = 3.184 Å). The film is one small, fully bonded network of about 2.3 g/cm³, which stands in for the glass. Interface 1 has 12 Ga–O bonds to the film. Interface 2 has seven N–Si and four N–Ga bonds to the film, with four Ga atoms in the film beside it. Both faces' bonding was chosen by counting electrons, to fill every bond and to offset the crystal's polarisation. The cell has one threefold Ga atom and three threefold O atoms. The cell is one of 48 networks that were annealed by switching bonds under a model of springs, with six H atoms on chosen sorts of site. The learned potential PET-MAD relaxed the lowest, and r²SCAN chose among eight for a low energy, a clean gap, a small field in the channel and a usual density. The cell was aged until 47 anneals and pushes with PET-MAD proposed nothing that r²SCAN put 0.01 eV lower. r²SCAN then relaxed its atoms and its period. A real interface has many local structures, and this is only one.", "method": "Plane-wave PAW DFT in our DFT code, with waves that fade out about a cutoff of 510 eV and end at 561, the one k-point (¼, ¼, ¼) and 0.01 eV of Gaussian smearing. The meta-GGA r²SCAN and the screened hybrid HSE06 each relaxed all the atoms, at a fixed lattice. The learned potential PET-MAD, which knows no charge, relaxed 126 starts near this site and proposed 30 forms. Rough neutral single points, and then the relaxed states' orbitals, suggested which charges could be stable with the Fermi level between about -1.0 and 4.8 eV on HSE06's scale below. No charge past ±4 was tried, nor past ±2 in a cell that differs from the clean one only by an O atom or an added H. r²SCAN relaxed the likeliest forms, and some that were built by rule, with the charge +2, +1, 0, −1 or −2. In each charge that it held, it also relaxed any new form among the lowest two that another learned potential found from those forms and 32 or more distortions. That search had two rounds, whose starts and forms are counted together, repeats included. The second had more and other distortions, and handed up to twice as many forms to r²SCAN. HSE06 relaxed the lowest of them and further starts, with the charge +1, 0, −1 or −2. Each charge's lowest state was then solved again, in every functional, with a free spin and a search for lower electronic states. A charge counts only if it stays at the defect. Its periodic images are removed by this study's own solution of Komsa and Pasquarello's model, with a Gaussian charge and a fitted dipole between layers of calculated permittivity, lined up at the far atoms. As a check, HSE06 relaxed each state again in a cell of twice the area, without that search. A layer's band edges are calculated apart, in the same functional on a k-mesh, and lined up by the potential at its inner atoms. They are the bulk material's, and lack a thin layer's confinement, though a monolayer's are those of the lone sheet. A crystal's have r²SCAN's shift from spin–orbit coupling, which nothing else has, and a glass's lie in the tails of its bands. No energy has vibrations or temperature.", "known_errors": "Against 10 measured levels of dangling bonds at Si and SiC under SiO₂, HSE06 was 0.58 eV off on average (28% of the gap). That failed our check, as it did no better between like cases than predicting no change. On Si its +1/0 levels were on average 0.31 eV too low (28%), and its 0/−1 levels 0.13 eV too high (12%). On SiC those of a C adatom over a second-layer C, which may not be the measured centre, were 2.01 eV too high (62%). On the hollow site, which was tried afterwards, its +1/0 level was 0.43 eV too low (13%), and its 0/−1 level 0.92 eV too high (28%). Against 46 measured levels of main-group defects in bulk crystals, placed in the middle of such stacks' channels, HSE06 gave a value for 43, and was 0.13 eV off on average (7% of the gap). That missed our marks, but beat predicting no change between like cases. Against 24 measured levels of transition metals placed likewise, HSE06 was 0.18 eV off on average (13% of the gap). That passed our check. Against 9 measured levels in insulators, which are less surely assigned, HSE06 gave a value for 7, and was 0.54 eV off on average (8% of the insulator's calculated gap), mostly too low. That missed our marks, but beat predicting no change between like cases. Against 36 measured valence offsets at insulators, HSE06 was 0.73 eV off on average (36% of their size), mostly too low. That missed our marks, but beat predicting no change between like cases. HSE06's isotropic hyperfine couplings were a median of 22% from 9 measured ones. That missed our marks, but beat predicting no change between like cases. This stack's HSE06 barrier for holes from GaN into amorphous SiO₂, at its (0001) face, is 1.16 eV (53%) under the median of 4 laboratories' measurements, which span 1.4 eV. This stack's HSE06 barrier for holes from GaN into amorphous SiO₂, at its (000-1) face, is 1.60 eV (60%) under the median of 2 laboratories' measurements, which span 1.1 eV. This stack's HSE06 barrier for electrons from GaN into amorphous SiO₂, at its (0001) face, is 0.31 eV (11%) over one laboratory's measurement. This stack's HSE06 barrier for electrons from GaN into amorphous SiO₂, at its (000-1) face, is 1.10 eV (52%) over one laboratory's measurement. A 4×4 k-mesh moved r²SCAN's formation energies of seven defects by up to 0.03 eV (about 1%) in a stack on Si that is 12 Å wide, and a Si vacancy's by 0.18 eV (about 5%) in one of 11 Å. The search for forms had one round unless the method says two, and it can miss a lower one, above all in a glass. After one round, a harder search put some charge over 0.1 eV lower in r²SCAN in 18 of 70 random defects, by 0.55 eV on average (19% of those formation energies) and up to 1.3. After two, a third round did so in 8 of 50 others, by 0.47 eV on average (23% of those formation energies) and up to 1.0. A state with fewer than two unpaired electrons had our DFT code's light search for lower electronic states, and its standard one lowered none of 180 such states. In 139 defects, VASP's r²SCAN levels on the same structures differed by 0.02 eV on average (0.8% of the first layer's HSE06 gap).", "notes": ["In HSE06's charge 0 the added atom has displaced one of the stack's own, which leaves O263 as the interstitial. ", "The defect may have further levels in its own layer's wider gap, since a charge whose orbital lies in the bands of GaN can't be kept on it here."], "conventions": "Edges, levels and orbitals count from each functional's own valence edge of GaN, where that layer comes nearest to the defect. A formation energy has the Fermi level there, and exchanges atoms with O₂ molecules. Atoms keep their numbers in the clean stack. The near atoms' places count from the defect's centre, with z across the layers. Each is at its periodic image nearest that, so a bond may cross the cell's edge. An IAO charge is an atom's charge in our DFT code's intrinsic atomic orbitals. A distortion includes any shift of whole layers against each other, which so small a cell can exaggerate.", "band_edges_eV": {"HSE06": {"GaN": {"valence": 0.0, "conduction": 3.21}, "amorphous SiO₂": {"valence": -1.05, "conduction": 6.42}}, "HISS": {"GaN": {"valence": 0.0, "conduction": 4.06}, "amorphous SiO₂": {"valence": -1.33, "conduction": 7.21}}, "TASK": {"GaN": {"valence": 0.0, "conduction": 3.11}, "amorphous SiO₂": {"valence": -0.93, "conduction": 7.57}}, "r²SCAN": {"GaN": {"valence": 0.0, "conduction": 2.36}, "amorphous SiO₂": {"valence": -0.76, "conduction": 5.6}}, "G₀W₀ from HSE06, in the bulk crystal, on HSE06's scale, with no like correction to the defect's levels": {"known_error": "G₀W₀'s edges aren't shown to be better than the hybrids'. It has no vertex terms or vibrations, its gap of Si is 1.41 eV, or 26% over the 1.12 measured at room temperature, and a start from r²SCAN made seven crystals' gaps 6 to 15% narrower.", "GaN": {"valence": -0.8, "conduction": 3.11}}}, "lowest held charges as the Fermi level rises through the gap of GaN": {"HSE06": ["0", "−1", "−2"], "HISS": ["0", "−1", "−2"], "TASK": ["0", "−1", "−2"], "r²SCAN": ["0", "−1", "−2"]}, "charge_transition_levels": [{"charges": "0/−1", "eV": {"HSE06": 2.06, "HISS": 2.61, "TASK": 1.01, "r²SCAN": 1.28}, "against GaN": {"in the gap": ["HSE06", "HISS", "TASK", "r²SCAN"]}, "in_HSE06": {"both_charges_can_be_the_lowest": true, "mass_weighted_distortion_angstrom_root_u": 7.8, "note": "The two charges differ in their bonds, so the distortion and any relaxation energy include that rebonding, which may have a barrier.", "from the edges of GaN, eV": {"over_valence": 2.06, "under_conduction": 1.15}, "from the edges of amorphous SiO₂, eV": {"over_valence": 3.11, "under_conduction": 4.36}, "eV in a cell of twice the area": 2.05}}, {"charges": "−1/−2", "eV": {"HSE06": 2.17, "HISS": 2.67, "TASK": 1.58, "r²SCAN": 1.61}, "against GaN": {"in the gap": ["HSE06", "HISS", "TASK", "r²SCAN"]}, "in_HSE06": {"both_charges_can_be_the_lowest": true, "mass_weighted_distortion_angstrom_root_u": 3.5, "from the edges of GaN, eV": {"over_valence": 2.17, "under_conduction": 1.04}, "from the edges of amorphous SiO₂, eV": {"over_valence": 3.22, "under_conduction": 4.25}, "at the fixed atoms of charge −1": {"vertical_level_eV": 3.45, "relaxation_energy_eV": 1.27}, "at the fixed atoms of charge −2": {"vertical_level_eV": 1.13, "relaxation_energy_eV": 1.04}, "eV in a cell of twice the area": 2.13}}], "U = E(q+1) + E(q−1) − 2E(q), in eV, by q": {"−1": {"HSE06": 0.11, "HISS": 0.06, "TASK": 0.57, "r²SCAN": 0.33}}, "charge_states": [{"charge": "0", "formation_energy_eV": {"HSE06": 0.19, "HISS": 0.0, "r²SCAN": 0.05}, "in_HSE06": {"net_spin_moment_mu_B": 0, "atoms": [{"atom": "O267", "bonds_angstrom": {"Si181": 1.626, "Si178": 1.635}, "bond_angles_degrees": [135.9], "iao_charge": -0.93}, {"atom": "N121", "bonds_angstrom": {"O263": 1.497, "Ga142": 1.948, "Ga136": 1.951, "Ga106": 2.015}, "bond_angles_degrees": [76.0, 98.9, 108.3, 117.8, 118.1, 131.9], "iao_charge": -0.54, "iao_charge_in_the_clean_stack": -0.84}, {"atom": "Ga137", "bonds_angstrom": {"O263": 1.821, "N124": 1.904, "O151": 1.922, "N132": 1.926}, "bond_angles_degrees": [84.2, 103.5, 114.9, 115.4, 116.3, 117.0], "iao_charge": 1.05, "iao_charge_in_the_clean_stack": 0.98}, {"atom": "Si178", "bonds_angstrom": {"O154": 1.596, "O223": 1.604, "O219": 1.616, "O267": 1.635}, "bond_angles_degrees": [105.5, 108.2, 108.9, 109.0, 111.7, 113.3], "iao_charge": 1.83, "iao_charge_in_the_clean_stack": 1.82}, {"atom": "O263", "bonds_angstrom": {"N121": 1.497, "Ga137": 1.821, "Ga136": 2.153}, "bond_angles_degrees": [61.5, 108.8, 140.7], "iao_charge": -0.48, "iao_charge_in_the_clean_stack": -0.94}, {"atom": "Si181", "bonds_angstrom": {"O264": 1.615, "O265": 1.622, "O267": 1.626, "O245": 1.626}, "bond_angles_degrees": [107.2, 108.7, 109.1, 109.9, 110.2, 111.7], "iao_charge": 1.84, "iao_charge_in_the_clean_stack": 1.84}], "new_bonds_angstrom": {"N121–O263": 1.5, "Ga136–O263": 2.15, "Ga137–O263": 1.82, "Si178–O267": 1.64, "Si181–O267": 1.63}, "broken_bonds_angstrom": {"N121–Ga137": 2.71, "Si178–O263": 3.92, "Si181–O263": 4.81}, "largest_move_of_a_host_atom_angstrom": {"within 5 Å": 3.58, "beyond": 0.11}, "included_correction_for_periodic_images_eV": 0.0, "near_atoms_angstrom": {"O267": [0.0, 0.0, 0.0], "Si181": [1.2, 0.44, 1.01], "Si178": [-1.15, -1.16, -0.02], "O219": [-0.34, -2.56, -0.03], "O245": [1.46, 2.03, 0.78], "O154": [-2.07, -0.96, -1.31], "O264": [0.72, 0.17, 2.53], "O223": [-2.0, -1.09, 1.34], "O265": [2.56, -0.39, 0.72], "O261": [2.67, 0.68, -1.55], "Si191": [1.04, 3.3, -0.1], "O263": [-1.68, 1.72, -2.62], "Si204": [3.53, -0.27, -0.58], "Ga137": [0.08, 1.97, -3.01], "O151": [1.07, 2.99, -1.72], "Ga144": [0.57, -1.3, -3.49], "O266": [-0.42, 3.77, 0.37], "N132": [1.01, 0.5, -3.85], "Ga142": [-2.51, -0.75, -3.04], "N121": [-2.34, 1.04, -3.79], "N124": [0.08, 3.59, -4.01], "Ga136": [-3.64, 2.39, -3.23], "Ga106": [-2.07, 1.22, -5.78]}}, "change of HSE06's formation energy in a cell of twice the area, eV": -0.02, "higher_forms_without_the_electronic_search": {"r²SCAN": [{"eV_higher": 0.74, "net_spin_moment_mu_B": 0, "new_bonds_angstrom": {"N132–O263": 1.54, "Ga137–O263": 1.86, "Ga144–O263": 1.96, "Si178–O267": 1.63, "Si181–O267": 1.62}, "broken_bonds_angstrom": {"N132–Ga137": 2.66, "Si178–O263": 3.47, "Si181–O263": 3.89}}, {"eV_higher": 1.37, "net_spin_moment_mu_B": 0, "new_bonds_angstrom": {"Ga142–O267": 1.92, "Ga144–O154": 2.17, "O154–O267": 1.47}, "broken_bonds_angstrom": {"Ga137–O151": 2.63, "Ga142–O154": 2.68}}, {"eV_higher": 1.56, "net_spin_moment_mu_B": 0, "new_bonds_angstrom": {"O154–O267": 1.47, "Si178–O267": 1.66}, "broken_bonds_angstrom": {"Ga137–O151": 2.44, "O154–Si178": 2.55}}, {"eV_higher": 1.82, "net_spin_moment_mu_B": 0, "new_bonds_angstrom": {"Si181–O267": 1.7, "O263–O267": 1.47}, "broken_bonds_angstrom": {"Si181–O263": 2.62}}, {"eV_higher": 1.92, "net_spin_moment_mu_B": 0, "new_bonds_angstrom": {"Ga137–O267": 2.06, "O263–O267": 1.5}}, {"eV_higher": 2.09, "net_spin_moment_mu_B": 0, "new_bonds_angstrom": {"Si191–O267": 1.66, "O266–O267": 1.45}, "broken_bonds_angstrom": {"Si191–O266": 2.66}}]}}, {"charge": "−1", "formation_energy_eV": {"HSE06": 2.25, "HISS": 2.61, "r²SCAN": 1.33}, "in_HSE06": {"net_spin_moment_mu_B": 1, "atoms": [{"atom": "O267", "bonds_angstrom": {"Ga136": 1.928, "Ga137": 1.943}, "bond_angles_degrees": [102.8], "iao_charge": -0.5}, {"atom": "Ga136", "bonds_angstrom": {"O267": 1.928, "N129": 1.945, "N122": 1.963, "N121": 1.968}, "bond_angles_degrees": [71.3, 100.0, 104.9, 107.7, 118.7, 151.3], "iao_charge": 0.97, "iao_charge_in_the_clean_stack": 0.96}, {"atom": "O153", "bonds_angstrom": {"Si185": 1.624, "Ga150": 1.843}, "bond_angles_degrees": [116.9], "iao_charge": -0.86, "iao_charge_in_the_clean_stack": -0.81}], "new_bonds_angstrom": {"Ga136–O267": 1.93, "Ga137–O267": 1.94}, "broken_bonds_angstrom": {"Ga136–O153": 2.83}, "largest_move_of_a_host_atom_angstrom": {"within 5 Å": 0.55, "beyond": 0.38}, "hirshfeld_spins": {"O267": 0.68, "N121": 0.23}, "hyperfine_couplings_MHz": [{"atom": "O267", "isotope": "O-17", "isotropic": -29.4, "principal_values": [-257.7, 81.9, 87.6]}, {"atom": "Ga136", "isotope": "Ga-69", "isotropic": -204.1, "principal_values": [-211.4, -205.6, -195.4]}, {"atom": "Ga106", "isotope": "Ga-69", "isotropic": 78.2, "principal_values": [63.2, 63.7, 107.6]}, {"atom": "N121", "isotope": "N-14", "isotropic": 41.6, "principal_values": [28.0, 28.1, 68.7]}], "localised_orbitals": [{"eV": 3.12, "spin": "down", "filling": 0.0, "share_on_the_near_atoms": 0.88, "largest_shares": {"O267": 0.59, "N121": 0.21}}], "included_correction_for_periodic_images_eV": 0.14, "near_atoms_angstrom": {"O263": [-0.1, 0.01, 0.03], "Si181": [1.12, 0.42, 1.01], "Si178": [-1.21, -1.18, -0.04], "O245": [1.44, 1.99, 0.76], "O265": [2.41, -0.52, 0.74], "O219": [-0.38, -2.57, 0.02], "O264": [0.66, 0.19, 2.54], "O154": [-2.06, -0.98, -1.37], "O223": [-2.1, -1.11, 1.29], "O261": [2.58, 0.57, -1.53], "Si191": [1.02, 3.26, -0.16], "Si204": [3.45, -0.33, -0.51], "O151": [1.02, 2.93, -1.75], "O267": [-1.88, 2.29, -2.0], "Ga137": [-0.33, 1.92, -3.12], "Ga144": [0.6, -1.27, -3.5], "O266": [-0.43, 3.75, 0.36], "N121": [-2.06, 1.08, -3.92], "O153": [-4.77, 0.75, -1.6], "Ga136": [-3.3, 2.47, -3.29], "Si185": [-5.74, 1.62, -0.64], "Ga150": [-5.45, 0.24, -3.23], "N122": [-3.01, 4.33, -3.86], "N129": [-5.07, 2.02, -3.95]}}, "change of HSE06's formation energy in a cell of twice the area, eV": -0.03}, {"charge": "−2", "formation_energy_eV": {"HSE06": 4.43, "HISS": 5.28, "r²SCAN": 2.95}, "in_HSE06": {"net_spin_moment_mu_B": 0, "atoms": [{"atom": "O267", "bonds_angstrom": {"Ga136": 1.858, "Ga137": 1.881}, "bond_angles_degrees": [96.3], "iao_charge": -0.8}, {"atom": "Ga136", "bonds_angstrom": {"O267": 1.858, "N121": 1.967, "N129": 2.007, "N122": 2.014}, "bond_angles_degrees": [84.4, 91.7, 99.8, 103.4, 118.7, 160.4], "iao_charge": 0.96, "iao_charge_in_the_clean_stack": 0.96}, {"atom": "O153", "bonds_angstrom": {"Si185": 1.622, "Ga150": 1.849}, "bond_angles_degrees": [117.0], "iao_charge": -0.86, "iao_charge_in_the_clean_stack": -0.81}], "new_bonds_angstrom": {"Ga136–O267": 1.86, "Ga137–O267": 1.88}, "broken_bonds_angstrom": {"Ga136–O153": 2.83}, "largest_move_of_a_host_atom_angstrom": {"within 5 Å": 0.57, "beyond": 0.39}, "localised_orbitals": [{"eV": 1.17, "spin": "both", "filling": 1.0, "share_on_the_near_atoms": 0.81, "largest_shares": {"O267": 0.53}}, {"eV": 1.57, "spin": "both", "filling": 1.0, "share_on_the_near_atoms": 0.77, "largest_shares": {"O267": 0.38, "H156": 0.18, "N121": 0.12, "N125": 0.1}}], "included_correction_for_periodic_images_eV": 0.5, "near_atoms_angstrom": {"O263": [-0.09, 0.05, 0.05], "Si181": [1.14, 0.46, 1.01], "Si178": [-1.19, -1.14, -0.06], "O219": [-0.36, -2.54, 0.02], "O265": [2.43, -0.49, 0.75], "O245": [1.46, 2.03, 0.78], "O154": [-2.01, -0.93, -1.4], "O264": [0.68, 0.21, 2.55], "O223": [-2.11, -1.08, 1.27], "O261": [2.6, 0.59, -1.52], "Si191": [1.04, 3.3, -0.15], "Si204": [3.46, -0.31, -0.51], "O151": [1.08, 2.98, -1.72], "Ga137": [-0.49, 1.9, -3.1], "Ga144": [0.58, -1.29, -3.5], "O267": [-1.83, 2.65, -2.0], "O266": [-0.39, 3.81, 0.4], "N121": [-2.09, 1.03, -3.99], "O153": [-4.77, 0.72, -1.58], "Ga136": [-3.23, 2.44, -3.21], "Si185": [-5.73, 1.63, -0.63], "Ga150": [-5.45, 0.24, -3.23], "N122": [-3.02, 4.33, -3.87], "N129": [-5.05, 2.02, -3.93]}}, "change of HSE06's formation energy in a cell of twice the area, eV": -0.07, "higher_forms_without_the_electronic_search": {"HSE06": [{"eV_higher": 0.06, "net_spin_moment_mu_B": 0, "new_bonds_angstrom": {"Ga137–O263": 1.9, "Ga142–O263": 2.02, "Ga144–O263": 1.89, "Si178–O267": 1.62, "Si181–O267": 1.6}, "broken_bonds_angstrom": {"Ga136–O153": 3.02, "Ga149–O152": 3.2, "Si178–O263": 2.83, "Si181–O263": 3.51}}], "r²SCAN": [{"eV_higher": 0.08, "net_spin_moment_mu_B": 0, "new_bonds_angstrom": {"Ga137–O263": 1.9, "Ga142–O263": 2.05, "Ga144–O263": 1.89, "Si178–O267": 1.63, "Si181–O267": 1.61}, "broken_bonds_angstrom": {"Ga136–O153": 2.93, "Si178–O263": 2.78, "Si181–O263": 3.51}}]}}], "to_add_to_HSE06's_formation_energies_eV": {"with O from amorphous SiO₂ that is in equilibrium with the element Si": 4.29}, "charges_tried_and_not_held": {"HSE06": {"+1": "the charge or a change of bonds went elsewhere in the stack"}, "r²SCAN": {"+2": "the charge or a change of bonds went elsewhere in the stack"}}, "agreement_of_the_functionals": {"formation_energies_of_one_sign": "2 of 3"}, "run_times": ["r²SCAN relaxation in our DFT code, 35 runs (266 to 267 atoms): 59 to 1,732 s each on 16 vCPUs (AMD EPYC, AMD EPYC 9755, Intel Xeon).", "search of the defect's forms with the learned potential PET-MAD, 2 runs (267 atoms): 743 to 838 s each on 16 vCPUs (AMD EPYC).", "r²SCAN single point with a search for lower states in our DFT code, 6 runs (266 to 267 atoms): 203 to 814 s each on 16 vCPUs (AMD EPYC, Intel Xeon).", "r²SCAN rough single points on the proposed forms in our DFT code, 5 runs (267 atoms): 155 to 566 s each on 16 vCPUs (AMD EPYC, Intel Xeon).", "relaxations with a learned potential, and not DFT, 8 runs (267 atoms): 11 to 18 s each on one shared H100.", "HSE06 relaxation in our DFT code, 4 runs (266 to 267 atoms): 371 to 831 s each on 16 vCPUs (AMD EPYC, Intel Xeon).", "HSE06 single point with a search for lower states in our DFT code (266 atoms): 41 s on one H200.", "HSE06 relaxation in our DFT code (267 atoms): 679 s on 32 vCPUs (AMD EPYC).", "HSE06 relaxation in our DFT code, 4 runs (267 to 533 atoms): 46 to 95 s each on one H100.", "HSE06 single point with a search for lower states in our DFT code, 5 runs (267 atoms): 41 to 53 s each on one H100.", "HISS single point with a search for lower states in our DFT code, 3 runs (267 atoms): 54 to 66 s each on one H100.", "HISS single point with a search for lower states in our DFT code (266 atoms): 93 s on one H200.", "TASK single point with a search for lower states in our DFT code, 3 runs (267 atoms): 13 to 17 s each on one H100.", "TASK single point with a search for lower states in our DFT code (266 atoms): 142 s on 16 vCPUs (AMD EPYC).", "r²SCAN relaxation in our DFT code (266 atoms): 15 s on one H100.", "HSE06 relaxation in our DFT code (532 atoms): 36 s on one H200."]}